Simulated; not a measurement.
{"formula": "La5NiIn2", "space_group": "Pbam", "property": "orbital make-up of the electronic states", "method": {"name": "r²SCAN, with Löwdin's projections of the states", "program": "our DFT code", "known_error": "In our tests on 61 crystals, our DFT code and VASP agreed within 0.05 eV on a centre and 1 point on a share nine times in ten, but another choice of orbitals often changes a share by 10 to 60% of itself, and typically moves a centre by 0.1 eV, or by 0.3 for an early metal's d and 0.7 for a metal's p."}, "notes": ["Our DFT code projects the states on free atoms' orbitals, made orthogonal by Löwdin's method, and our own script averages over energy, so counts and shares are approximate.", "A shell's centre is the mean energy of the middle 80% of its filled states, over all its element's atoms, and its marks are the means around their 10% and 90% points. Its count includes its share of the bonds, so a formally empty shell has one too.", "Energies are from the Fermi level, and states are counted down to −12 eV, or −17 for La 5d, In 5s and In 5p. A shell may have gaps between its marks, so its centre is a mean and needn't be a level. Weight in a distant band can pull a mark far out, and the centre too.", "Densities of states are of both spins, and are converged to about 5%, except beside narrow peaks and in dips. Those at the Fermi level are averaged over about 0.1 eV, so beside a steep edge they take in its tail.", "The rest of the states lies in shells that aren't named, such as most elements' outer s, or in no orbital, as between the atoms. Most metals' empty p shells aren't projected on, so their neighbours' counts and shares take in part of that weight.", "The d shell of La is wide enough to take in part of the neighbours' states, so its weight in the filled states and at the Fermi level can be too high.", "The f shell of La is empty in the free atom, so its count is mixed in from other states, and its weight in the filled states and at the Fermi level depends much on the projection.", "These states are calculated without spin–orbit coupling, which would split In 5p."], "structure": {"cell": {"a": 7.847, "b": 12.774, "c": 5.036}, "sites": [["La", "2a", 0, 0, 0], ["La", "4g", 0.118, 0.3026, 0], ["La", "4h", 0.1814, 0.5757, 0.5], ["Ni", "2c", 0, 0.5, 0], ["In", "4h", 0.0946, 0.8364, 0.5]], "relaxed_in": "r²SCAN", "starting_structure": "a calculated one from the Alexandria database"}, "values": {"filled_shells": {"La 5d": {"electrons_per_atom": 2.2, "centre_eV": -1.33, "lower_mark_eV": -3.8, "upper_mark_eV": -0.2}, "La 4f": {"electrons_per_atom": 0.1, "centre_eV": -1.05, "lower_mark_eV": -2.8, "upper_mark_eV": -0.1}, "Ni 3d": {"electrons_per_atom": 8.8, "centre_eV": -2.21, "lower_mark_eV": -2.5, "upper_mark_eV": -1.6}, "In 5s": {"electrons_per_atom": 1.2, "centre_eV": -5.18, "lower_mark_eV": -5.7, "upper_mark_eV": -4.2}, "In 5p": {"electrons_per_atom": 2.2, "centre_eV": -1.07, "lower_mark_eV": -2.1, "upper_mark_eV": -0.3}}, "states_at_the_fermi_level_per_eV_per_atom": 1.01, "mean_states_per_eV_per_atom_in_ranges_from_the_fermi_level": {"−1.5 to 0 eV": 0.95, "−0.3 to 0 eV": 0.94, "0 to 0.3 eV": 1.09, "0 to 1.5 eV": 1.22}, "shares_at_the_fermi_level_percent": {"La 5d": 61, "In 5p": 19, "La 4f": 7, "Ni 3d": 4, "In 5s": 1, "the rest": 9}, "states_at_the_fermi_level_per_eV_per_atom_of_its_element": {"La 5d": 0.99, "La 4f": 0.11, "Ni 3d": 0.32, "In 5s": 0.026, "In 5p": 0.75}}, "ground_state": {"method": "r²SCAN", "program": "our DFT code", "energy_above_hull_meV_per_atom": 38, "magnetic_order": "none"}, "notes_on_the_results": {"notes": ["Within 1.5 eV of the Fermi level the density of states, per eV and atom and averaged over about 0.1 eV, is highest (1.53) at the upper end of that range. Within 1.5 eV of the Fermi level it is lowest (0.57) at −1.45 eV."]}, "run_times": {"this_property": ["Our DFT code, r²SCAN single point with density of states (16 atoms, 105 k-points, 702-point k-mesh for the density of states): 88 s on 16 vCPUs (AMD EPYC)."]}}